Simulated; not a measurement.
{"formula": "MgCoMn3O8", "space_group": "R-3m", "property": "effective masses", "method": {"name": "r²SCAN+U without spin–orbit coupling or phonons, as the bare bands' conductivity masses, averaged over each edge's carriers at 300 K", "program": "The DFT code and BoltzTraP2 26.3.1"}, "notes": ["A carrier's mass is the harmonic mean over directions.", "The distance to the next band is the least at one k-point, among the states within 0.1 eV of the edge.", "The masses are averaged over magnetic domains.", "A density-of-states mass is that of one band with both spins which would hold as many carriers.", "The moments are held in their order, which a real crystal may have lost at 300 K. Another order, even of nearly the same energy, can halve or double a heavy mass.", "These masses can depend strongly on the U, and with the same U two codes differed by a quarter in one of our tests. Real carriers in such a crystal may hop as small polarons, which are left out.", "Coordinates of k are in the reciprocal axes of the conventional cell.", "The remaining notes are on the crystal's structure and ground state.", "In our tests on oxides, the gap in r²SCAN with a U missed measured ones by 0.5 eV on average, and was about as often too wide as too narrow.", "r²SCAN+U can choose the wrong magnetic order, or give one to a crystal that really has none."], "caution": "Some of these results are doubtful; see the notes after them.", "values": {"electron_mass_mₑ": 1.6, "electron_masses_by_direction_mₑ": {"in the ab plane": 1.4, "along c": 2.0}, "electron_density_of_states_mass_mₑ": 2.2, "effective_density_of_conduction_states_at_300_K_per_cm3": 8e+19, "conduction_bottom_at": "near k = (0, 0.44, 1.12)", "distance_to_the_next_conduction_band_of_its_spin_eV": 0.01, "distance_to_the_conduction_bottom_of_the_other_spin_eV": 0.55, "hole_mass_mₑ": 3.9, "hole_masses_by_direction_mₑ": {"in the ab plane": 4.0, "along c": 3.6}, "hole_density_of_states_mass_mₑ": 4.1, "effective_density_of_valence_states_at_300_K_per_cm3": 2.1e+20, "valence_top_at": "zone-boundary point k = (0, 0.5, 1)", "distance_to_the_next_valence_band_of_its_spin_eV": 0.07, "distance_to_the_valence_top_of_the_other_spin_eV": 0.18}, "structure": {"cell": {"a": 5.789, "c": 14.727}, "sites": [["Mg", "3a", 0, 0, 0], ["Co", "3b", 0, 0, 0.5], ["Mn", "9e", 0.5, 0, 0], ["O", "6c", 0, 0, 0.2674], ["O", "18h", 0.1544, 0.8456, 0.5982]], "relaxed_in": "r²SCAN+U (U = 2.3 eV on Co and 1.7 eV on Mn)", "starting_structure": "a calculated one from the Materials Project"}, "ground_state": {"method": "r²SCAN+U", "program": "dft", "energy_above_hull_meV_per_atom": 51, "magnetic_order": "ferrimagnetic"}, "notes_on_the_results": {"notes": ["The remaining notes are on the crystal's structure and ground state.", "The crystal's relaxation began in space group C2/m with 13 atoms in the primitive cell, and ended within 0.03 Å of the higher symmetry of space group R-3m."], "on_the_method": {"known_error": "We have no test on magnets or on bands as narrow as its holes', whose masses depend strongly on the functional and the U, and whose real carriers often hop as small polarons."}}, "run_times": {"this_property": ["r²SCAN+U single point with band energies, 6 runs (13 atoms, 294 k-points, spin-polarised): from 14 s (bands at 1 k-point) to 36 s (bands at 320 k-points) on 16 vCPUs, summing to 2.1 min.", "BoltzTraP2, band interpolation and Boltzmann transport (13 atoms, 6 bands, 611 irreducible k-points): 11 s on 4 vCPUs (Intel Xeon).", "Together these used 34 vCPU-minutes."]}}